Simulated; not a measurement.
{"step": "Ni(CH2CHCH2)* → Ni(CH2CHCH)* + H*", "face": "NiSi₂(111)", "about": "Part of a network of reactions for the thermal atomic layer deposition of NiSi2 on itself. The slab was cut from the crystal at rev-vdW-DF2's lattice (a = 5.437 Å), and is 10.9 Å thick, with its lowest 50% of atoms held and Si outermost. In rev-vdW-DF2 it had the lowest surface energy of 18 endings of 9 low-index faces that aren't polar, each in its smallest cell, at chemical potentials midway between those of the film's equilibria with its two neighbouring solids. In rev-vdW-DF2's tests of this slab with Cl, CO and an adatom, a finer k-mesh than the energies' moved an energy of adsorption by up to 0.02 eV (2.5%), a wider cell (where the site was the same) by 0.009 eV (1.1%), and more held layers by 0.01 eV (1.2%), where the percentages are of those energies' mean size.", "method": "Plane-wave PAW DFT in our DFT code. rev-vdW-DF2 made the structures and vibrations, from starts that learned potentials proposed, and r²SCAN+rVV10, optB88-vdW and RPBE are single points on those structures. optB88-vdW is close kin to rev-vdW-DF2, so their agreement shows little, and RPBE has no dispersion, so it binds large fragments too weakly. A star marks what is adsorbed. Each fragment is alone in its cell on a clean face, where a film that grows is crowded and rough. Energies are electronic, with no zero-point energy unless they say so. The slab is Ni36Si72, with its lowest 54 atoms held, in a cell of 1.15 nm² by 27.5 Å, with a dipole correction. Its k-mesh is 2×2 shifted for structures and 3×3 shifted for energies, which are extrapolated from a Gaussian smearing of 0.2 eV. Each energy had a search for lower electronic states. rev-vdW-DF2's also tested for a magnet, and the other methods have spin only where it found one. Wavenumbers are with the slab held still, so by the reduced mass the stretch of a bond to one of its atoms is too low, by up to about half where that atom is much the lighter. Reactants and products are each at their lowest found, and apart, from runs that aren't among those timed here. Atoms count as bonded within 1.22 times the sum of their covalent radii plus 0.1 Å, and hollows of different stacking aren't told apart.", "search": "The learned potential PET-MAD began 18 scans and 40 guesses with the bonds half made, and refined the lowest, which it also tried at 24 other places. Another learned potential climbed from 32 copies of the lowest tops. DFT tried 4 of the lowest paths, and a lower one may exist. Moves between sites and conformers are taken to be faster than the step. One calculator jumped between all these structures, which is the likely cause of any warning on its trajectory's energy.", "known_errors": ["Against 15 barriers of small molecules on Ru, Rh, Ir and NiAl, derived from measurements (three are those of functionals that match molecular beams, one of them RPBE), the mean absolute error was 0.41 eV (46% of the mean size) in rev-vdW-DF2, 0.50 (55%) in r²SCAN+rVV10, 0.35 (39%) in optB88-vdW and 0.16 (18%) in RPBE. On average rev-vdW-DF2 put the 7 from the gas 0.56 eV (77%) too low, the 5 splittings on the surface 0.29 eV (31%) too low and the 3 recombinations 0.28 eV (22%) too high. In rev-vdW-DF2, 29 differences between them of over 0.2 eV (0.87 on average) were 58% off, and 86% had the right sign. So rev-vdW-DF2 missed our pass mark (0.2 eV and 25%, with differences under 50% off and 85% right in sign). RPBE met it. Trends between faces are barely tested. No measured case had a halogen, a precursor or a large ligand, or was on Mo or a silicide.", "In all 26 whole reactions that were checked against tabulated enthalpies (of metal halides, carbonyls and RuO₄), all four methods put the way from the gaseous precursor to the film too far uphill, by a mean 1.6 to 1.9 eV a molecule (47% to 57% of the mean size). Their spread doesn't show this error, and how it's shared among the steps is unknown.", "A random 162 steps were searched again on PET-MAD alone, about three times as hard and from another seed. In rev-vdW-DF2 its top was over 0.1 eV lower (about 14% of a typical barrier) in 24, and that much higher in 11. Only 10 of the lower ones were converged saddles that lead to the products, and those were at most 0.5 eV lower.", "As a test of the program alone, VASP made r²SCAN+rVV10 single points on the same structures for 1099 steps of smaller fragments without spin. Its barriers differed from our DFT code's by a mean 0.004 eV (0.6% of their mean size), and by at most 0.03."], "outcome": "The top is a saddle that was converged on DFT's forces, with a negative curvature along its mode. DFT relaxations from its two sides gave the structures before and after it. Those could stop at 0.05 eV/Å, so either may be a shelf and no true minimum.", "top_above_the_reactants_eV": {"rev-vdW-DF2": 1.89, "r²SCAN+rVV10": 2.01, "optB88-vdW": 1.9, "RPBE": 1.94, "range": "0.12 eV, 6% of their mean size (0.12 eV without RPBE)"}, "reaction_energy_eV": {"rev-vdW-DF2": 0.88, "r²SCAN+rVV10": 0.84, "optB88-vdW": 0.86, "RPBE": 0.95, "range": "0.11 eV, 12% of their mean size (0.04 eV without RPBE)", "signs": "agree"}, "rates": {"about": "By transition-state theory, at kT/h over the highest in free energy of the top and the two sides, with no tunnelling, diffusion or count of equivalent paths. Where two fragments meet, a constant is per site, and is to be multiplied by both coverages. The adsorbate's atoms vibrate harmonically on a rigid slab, with imaginary modes and those under 50 cm⁻¹ raised to that, which understates the entropy of what is loosely bound.", "°C": [200, 300, 400], "forward": {"rev-vdW-DF2_zero_point_change_to_the_top_eV": -0.15, "rev-vdW-DF2_prefactor_over_the_top_at_300_°C_per_s": "7.8e+12", "log10_rate_constant_per_s": {"rev-vdW-DF2": [-5.7, -2.4, -0.1], "r²SCAN+rVV10": [-7.0, -3.5, -1.0], "optB88-vdW": [-5.8, -2.5, -0.2], "RPBE": [-6.2, -2.8, -0.5], "range": [1.3, 1.1, 0.9], "range_without_RPBE": [1.3, 1.1, 0.9]}}, "backward": {"rev-vdW-DF2_zero_point_change_to_the_top_eV": -0.03, "rev-vdW-DF2_prefactor_over_the_top_at_300_°C_per_s": "3.1e+13", "log10_rate_constant_per_s": {"rev-vdW-DF2": [3.1, 4.9, 6.3], "r²SCAN+rVV10": [1.3, 3.5, 5.0], "optB88-vdW": [2.7, 4.6, 6.0], "RPBE": [3.3, 5.1, 6.4], "range": [2.0, 1.6, 1.4], "range_without_RPBE": [1.8, 1.4, 1.3]}}}, "in_rev-vdW-DF2": {"apart": {"Ni(CH2CHCH2)*": "Ni to 3 Ni and 4 Si; C to 1 Si", "Ni(CH2CHCH)*": "Ni to 2 Ni and 4 Si; C to 1 Si (×2)", "H*": "H to 1 Si"}, "along_the_path": {"before": {"eV_against_the_top_on_the_structures_mesh": -1.1, "parting_C2–H3_Å": 1.11, "bonded": "Ni to 1 Ni and 2 Si; C to 1 Si"}, "top": {"eV_against_the_top_on_the_structures_mesh": 0.0, "parting_C2–H3_Å": 1.57, "bonded": "Ni to 1 Ni and 3 Si; C to 1 Si"}, "after": {"eV_against_the_top_on_the_structures_mesh": -0.73, "parting_C2–H3_Å": 2.98, "bonded": "Ni to 1 Ni and 3 Si; C to 1 Si; H to 1 Si"}}, "at_the_top": {"bonds_to_the_slab_Å": {"Ni1–Si(s)": [2.38, 2.49, 2.74], "Ni1–Ni(s)": [2.42], "C2–Si(s)": [1.94]}, "own_bonds_Å": {"Ni1–C2": 2.04, "Ni1–H3": 1.55, "C2–H4": 1.1, "Ni1–C5": 2.0, "C2–C5": 1.46, "C5–H6": 1.1, "Ni1–C7": 2.1, "C5–C7": 1.4, "C7–H8": 1.09, "C7–H9": 1.09}, "bader_charge_e": -0.61, "bader_charges_e": {"Ni1": 0.16, "C2": -0.7, "H3": -0.06, "H4": 0.06, "C5": -0.08, "H6": 0.04, "C7": -0.14, "H8": 0.05, "H9": 0.05}, "work_function_eV": {"clean": 4.74, "with_it": 4.15}, "d_band_centre_of_the_bonded_atoms_when_clean_eV": -2.67, "largest_move_of_a_slab_atom_Å": 0.25, "wavenumbers_cm-1": "883i 88 107 121 166 182 320 334 427 479 596 711 752 886 923 957 995 1021 1206 1217 1373 1468 1696 2991 2997 3034 3106", "structure_Å": "Ni1 0.00 0.00 1.44; C2 -0.55 1.91 1.89; H3 -1.41 0.66 1.52; H4 -1.45 2.40 2.28; C5 0.35 1.34 2.88; H6 -0.06 1.16 3.88; C7 1.60 0.82 2.53; H8 2.17 0.25 3.26; H9 2.19 1.29 1.74; Ni(s) -0.08 0.18 -0.97; Si(s) -1.89 -0.91 0.10; Si(s) 1.70 -0.95 0.07; Si(s) -0.13 2.36 0.05"}}, "run_times": ["a search for a fragment's poses with the learned potential PET-MAD (117 atoms): 352 s on 16 vCPUs (AMD EPYC).", "a search for a step's saddles with the learned potential PET-MAD (117 atoms): 1,860 s on 16 vCPUs (AMD EPYC).", "rev-vdW-DF2 search for a saddle and its ends in our DFT code, with the learned potential PET-MAD choosing the steps, 2 runs (117 atoms): 860 to 1,917 s each on 16 vCPUs (AMD EPYC, Intel Xeon).", "rev-vdW-DF2 relaxation of a slab in our DFT code (108 atoms): 33 s on 16 vCPUs (AMD EPYC).", "rev-vdW-DF2 single point on a slab in our DFT code, with a search for lower electronic states, 3 runs (108 to 117 atoms): 26 to 319 s each on 16 vCPUs (AMD EPYC).", "r²SCAN+rVV10 single point on a slab in our DFT code, with a search for lower electronic states, 2 runs (108 to 117 atoms): 128 to 205 s each on 16 vCPUs (AMD EPYC).", "optB88-vdW single point on a slab in our DFT code, with a search for lower electronic states, 2 runs (108 to 117 atoms): 47 to 78 s each on 16 vCPUs (AMD EPYC, Intel Xeon).", "RPBE single point on a slab in our DFT code, with a search for lower electronic states, 2 runs (108 to 117 atoms): 45 to 64 s each on 16 vCPUs (AMD EPYC).", "searches for saddles and their ends with a learned potential, and not DFT (117 atoms): 18 s on one shared H100.", "rev-vdW-DF2 force constants of an adsorbate by finite differences in our DFT code, 2 runs (117 atoms): 597 to 636 s each on 16 vCPUs (AMD EPYC)."]}